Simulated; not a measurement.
{"formula": "Li2LaInO4", "space_group": "I-42m", "property": "Bader charges", "method": {"name": "r²SCAN, with Bader's analysis of the density", "program": "our DFT code", "known_error": "In our tests on over 100 crystals, our DFT code's and VASP's mean charges of an element differed by 0.01 e in the median, and by about 0.3 e at most, in perchlorates, where our DFT code's match a calculation with all the electrons."}, "notes": ["A Bader charge is not an oxidation state: in a salt it's usually smaller, and in an alloy it also counts how the atoms share the space.", "Our own script averages the atoms' charges, and gives any maximum of the density on a bond between two like atoms of a non-metal or metalloid to those atoms.", "The remaining notes are on the crystal's structure and ground state.", "The gap in r²SCAN is typically 20 to 30% too narrow, by our tests."], "values": {"mean_charges_e": {"Li": 0.89, "La": 2.1, "In": 1.8, "O": -1.42}, "mean_basin_volumes_Å3": {"Li": 3.1, "La": 18.7, "In": 13.4, "O": 15.5}}, "structure": {"cell": {"a": 5.404, "c": 6.861}, "sites": [["Li", "4d", 0, 0.5, 0.25], ["La", "2a", 0, 0, 0], ["In", "2b", 0, 0, 0.5], ["O", "8i", 0.2254, 0.2254, 0.3335]], "relaxed_in": "r²SCAN", "starting_structure": "a calculated one from the Alexandria database"}, "ground_state": {"method": "r²SCAN", "program": "our DFT code", "energy_above_hull_meV_per_atom": 49, "magnetic_order": "none"}, "run_times": {"this_property": ["Our DFT code, r²SCAN single point with Bader charges (8 atoms, 384 k-points): 15 s on 4 vCPUs (Intel Xeon)."]}}